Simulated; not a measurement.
{"formula": "Cs2GeCl6", "space_group": "Fm-3m", "property": "phonon spectrum", "method": {"name": "harmonic phonons by finite displacements in r²SCAN+rVV10", "program": "The DFT code for the forces and phonopy 4.13 for the interpolation, with our own scripts for the force constants and sums", "known_error": "In our tests of r²SCAN on insulators without moments, the highest optical frequency at Γ, without any longitudinal shift, was typically 1.3% from the measured one (91 crystals) and the entropy at 298 K 1.2% (62), with nine in ten within about 6 and 4%, but one soft polar mode was 30% too low."}, "notes": ["The force constants are from frozen waves at 6 distinct wavevectors, on a superlattice that is at least 20 Å across.", "The LO–TO splitting is from Born charges and ε∞ found by perturbation theory with r²SCAN.", "The optical frequencies at Γ are without the shift of the longitudinal modes.", "The sums over the modes are given whether or not the crystal survives to each temperature, and leave out anharmonicity and thermal expansion.", "An instability between the calculated wavevectors could be missed, as could a weak one to a uniform strain.", "The Debye temperature is that of a Debye spectrum with the same mean frequency, and can lie far from the usual one, which rests on the sound waves.", "The dispersion's lines are in the reciprocal axes of the conventional cell, and run from Γ up to the wave that doubles the primitive cell. A point with * is interpolated, which is least sure for the lowest branches, and can make a real mode imaginary. At ζ = 0 the longitudinal modes have their shift for that direction.", "The remaining notes are on the crystal's structure and ground state.", "The gap of a halide in r²SCAN+rVV10 is typically 25 to 35% too narrow, by our tests."], "structure": {"cell": {"a": 10.147}, "sites": [["Cs", "8c", 0.25, 0.25, 0.25], ["Ge", "4a", 0, 0, 0], ["Cl", "24e", 0.2281, 0, 0]], "relaxed_in": "r²SCAN+rVV10", "starting_structure": "a measured one from the Crystallography Open Database"}, "values": {"has_imaginary_modes": false, "highest_frequency_cm-1": 323, "optical_frequencies_at_gamma_cm-1": [59, 59, 59, 80, 80, 80, 80, 80, 80, 146, 146, 146, 199, 199, 199, 210, 210, 210, 214, 214, 294, 294, 294, 302], "highest_longitudinal_frequency_at_gamma_cm-1": 323, "frequencies_at_zone_boundary_cm-1": {"L": [31, 31, 52, 52, 62, 71, 71, 78, 78, 84, 90, 90, 144, 149, 149, 198, 198, 200, 206, 206, 218, 223, 223, 286, 286, 301, 323], "X": [45, 45, 50, 50, 59, 71, 73, 76, 76, 82, 94, 94, 148, 148, 148, 197, 197, 201, 208, 208, 213, 214, 243, 294, 294, 300, 300]}, "dispersion_cm-1": {"(ζ, 0, 0)": {"ζ = 0": [0, 0, 0, 59, 59, 59, 80, 80, 80, 80, 80, 91, 146, 146, 146, 199, 199, 199, 210, 210, 214, 214, 219, 294, 294, 302, 323], "ζ = 1/2": [27, 27, 41, 58, 58, 59, 76, 76, 81, 87, 89, 89, 147, 147, 147, 198, 198, 200, 209, 209, 214, 215, 229, 294, 294, 301, 313], "ζ = 1": [45, 45, 50, 50, 59, 71, 73, 76, 76, 82, 94, 94, 148, 148, 148, 197, 197, 201, 208, 208, 213, 214, 243, 294, 294, 300, 300]}, "(ζ, ζ, 0)": {"ζ = 0": [0, 0, 0, 59, 59, 59, 80, 80, 80, 80, 80, 91, 146, 146, 146, 199, 199, 199, 210, 210, 214, 214, 219, 294, 294, 302, 323], "ζ = 1/2": [29, 41, 53, 54, 55, 63, 74, 77, 81, 86, 90, 90, 146, 147, 149, 198, 198, 199, 206, 210, 215, 223, 224, 286, 295, 301, 315], "ζ = 1": [45, 45, 50, 50, 59, 71, 73, 76, 76, 82, 94, 94, 148, 148, 148, 197, 197, 201, 208, 208, 213, 214, 243, 294, 294, 300, 300]}, "(ζ, ζ, ζ)": {"ζ = 0": [0, 0, 0, 59, 59, 59, 80, 80, 80, 80, 80, 91, 146, 146, 146, 199, 199, 199, 210, 210, 214, 214, 219, 294, 294, 302, 323], "ζ = 1/4*": [20, 20, 39, 57, 57, 61, 77, 77, 82, 87, 87, 87, 145, 147, 147, 199, 199, 200, 208, 208, 218, 218, 218, 290, 290, 301, 323], "ζ = 1/2": [31, 31, 52, 52, 62, 71, 71, 78, 78, 84, 90, 90, 144, 149, 149, 198, 198, 200, 206, 206, 218, 223, 223, 286, 286, 301, 323]}}, "density_of_states": {"bin_width_cm-1": 20, "percent_of_modes": [1, 5, 14, 13, 13, 0, 0, 11, 0, 10, 14, 5, 0, 0, 8, 6, 1]}, "mean_frequency_cm-1": 152, "mean_frequency_by_element_cm-1": {"Cs": 61, "Ge": 198, "Cl": 175}, "debye_temperature_of_the_mean_frequency_K": 292, "widest_gap_cm-1": 50, "branch_groups": [{"branches": 12, "range_cm-1": [0, 94], "kinetic_energy_percent": {"Cs": 50, "Cl": 43}}, {"branches": 3, "range_cm-1": [144, 149], "kinetic_energy_percent": {"Cl": 99}}, {"branches": 8, "range_cm-1": [197, 243], "kinetic_energy_percent": {"Cl": 89, "Ge": 10}}, {"branches": 4, "range_cm-1": [286, 323], "kinetic_energy_percent": {"Cl": 70, "Ge": 30}}], "zero_point_energy_meV_per_atom": 28.3, "vibrational_free_energy_meV_per_atom": {"50 K": 27, "100 K": 21, "200 K": -3, "298 K": -37, "600 K": -187, "1000 K": -445}, "vibrational_entropy_J_per_K_mol_atoms": {"50 K": 6.6, "100 K": 15.7, "200 K": 29.4, "298 K": 38.5, "600 K": 55.4, "1000 K": 68.1}, "isochoric_heat_capacity_J_per_K_mol_atoms": {"50 K": 9.7, "100 K": 16.8, "200 K": 22.1, "298 K": 23.5, "600 K": 24.6, "1000 K": 24.8}, "isochoric_specific_heat_at_298_K_J_per_g_K": 0.385, "mean_on_site_force_constant_N_per_m": {"Cs": 33, "Ge": 213, "Cl": 76}, "rms_displacement_along_one_axis_at_298_K_Å": {"Cs": 0.152, "Ge": 0.132, "Cl": 0.15}, "rms_displacement_along_one_axis_at_0_K_Å": {"Cs": 0.049, "Ge": 0.046, "Cl": 0.061}}, "ground_state": {"method": "r²SCAN+rVV10", "program": "dft", "energy_above_hull_meV_per_atom": 0, "magnetic_order": "none"}, "notes_on_the_results": {"notes": ["The zone's boundary is listed only where a wave doubles the cell. The softest mode there has 48% of its kinetic energy on Cs, 37% on Cl and 15% on Ge, and moves the atoms mostly across the wavevector."]}, "run_times": {"this_property": ["r²SCAN+rVV10 single point, 5 runs (9 atoms, 4×4×4 k-mesh): 7 to 21 s each on 4 vCPUs (AMD EPYC), summing to 85 s.", "r²SCAN+rVV10 single point, 18 runs: from 10 s (18 atoms, 32 k-points) to 24 s (36 atoms, 16 k-points) on 16 vCPUs (AMD EPYC), summing to 5.1 min.", "r²SCAN DFPT permittivity and Born charges with their ground state (9 atoms, 4×4×4 k-mesh, further k-points of its own for the field's response): 16 s on 4 vCPUs (AMD EPYC).", "phonopy, phonon spectrum and thermal properties from given force constants (9 atoms): 2 s on 4 vCPUs (Intel Xeon).", "phonopy, phonon density of states from given force constants (9 atoms): 2 s on 4 vCPUs (Intel Xeon).", "phonopy, phonon dispersion from given force constants (9 atoms): 1 s on 4 vCPUs (Intel Xeon).", "Together these used 89 vCPU-minutes."]}}